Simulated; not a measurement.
{"formula": "Ba9La3Mg5Nb7O36", "space_group": "Pmm2", "property": "band gap", "method": {"name": "HSE06, without phonons or spin–orbit coupling, but for the values that name the coupling", "program": "dft", "known_error": "In our tests on 25 oxides of early transition metals to which it gave 2 to 4 eV, HSE06 missed the measured gap, mostly an edge of absorption, by 0.4 eV on average, and was usually too wide."}, "notes": ["Whether the gap is direct is left open, since the calculated cell is nearly 6 copies of a smaller one, whose bands it folds together."], "values": {"band_gap_eV": 3.96, "gap_type": null, "least_direct_gap_eV": null, "band_gap_with_spin_orbit_eV": 3.95}, "structure": {"cell": {"a": 5.739, "b": 17.239, "c": 8.179}, "sites": [["Ba", "1a", 0, 0, 0.005], ["Ba", "1a", 0, 0, 0.4915], ["Ba", "1d", 0.5, 0.5, 0.0001], ["Ba", "2g", 0, 0.3372, 0.5004], ["Ba", "2h", 0.5, 0.1706, 0.49], ["Ba", "2h", 0.5, 0.1705, 0.0042], ["La", "1d", 0.5, 0.5, 0.5386], ["La", "2g", 0, 0.3297, 0.0346], ["Mg", "1b", 0, 0.5, 0.2473], ["Mg", "2g", 0, 0.1654, 0.2507], ["Mg", "2h", 0.5, 0.3347, 0.7507], ["Nb", "1b", 0, 0.5, 0.7508], ["Nb", "1c", 0.5, 0, 0.2438], ["Nb", "1c", 0.5, 0, 0.7456], ["Nb", "2g", 0, 0.1748, 0.7492], ["Nb", "2h", 0.5, 0.3374, 0.247], ["O", "1b", 0, 0.5, 0.4989], ["O", "1b", 0, 0.5, 0.9861], ["O", "1c", 0.5, 0, 0.5054], ["O", "1c", 0.5, 0, 0.9986], ["O", "2g", 0, 0.1648, 0.5111], ["O", "2g", 0, 0.1699, 0.9907], ["O", "2h", 0.5, 0.334, 1.0008], ["O", "2h", 0.5, 0.3412, 0.4863], ["O", "4i", 0.246, 0.4134, 0.2316], ["O", "4i", 0.2435, 0.2494, 0.7501], ["O", "4i", 0.2473, 0.2558, 0.2378], ["O", "4i", 0.255, 0.0814, 0.7524], ["O", "4i", 0.2522, 0.4213, 0.7356], ["O", "4i", 0.2594, 0.0808, 0.2516]], "relaxed_in": "r²SCAN", "starting_structure": "a calculated one from the Alexandria database"}, "ground_state": {"method": "r²SCAN", "program": "dft", "energy_above_hull_meV_per_atom": 30, "band_gap_eV": 3.02, "magnetic_order": "none"}, "notes_on_the_results": {"notes": ["The gap with spin–orbit coupling is HSE06's, less the 0.01 eV that the coupling takes from the gap in r²SCAN on this structure."]}, "run_times": {"this_property": ["HSE06 single point with band energies (60 atoms, 8 k-points, bands at 6 k-points): 79 s on 32 vCPUs (Intel Xeon).", "r²SCAN+SOC single point with band energies (60 atoms, 12 k-points, with a search for the band edges over many further k-points): 14 min on 16 vCPUs (Intel Xeon).", "Together these used 4.3 vCPU-hours.", "Of these, the runs added for a study of the band edges with spin–orbit coupling (methods run: r²SCAN+SOC) used 3.6 vCPU-hours.", "A calculation may also rest on runs that weren't added for it."]}}